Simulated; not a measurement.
{"formula": "K2PaNpS4", "space_group": "P2/m", "property": "altermagnetism and spin splitting", "method": {"name": "r²SCAN+rVV10", "program": "dft", "known_error": "Its classing of a given order agreed with a second analysis for all 137 antiferromagnets in our tests, so it is as sure as the calculated order and structure."}, "notes": ["The values leave out spin–orbit coupling.", "The remaining notes are on the crystal's structure and ground state.", "Few compounds of Pa have been made, so a missing competing phase is likelier than usual.", "A partly filled 5f shell has several states in r²SCAN, and a calculation can end in one that is up to 0.1 eV per atom above the lowest, with another gap and another ranking of the magnetic orders.", "The moments on protactinium and neptunium are the spins alone, without the orbital moment, which opposes the spin and is usually as large or larger. The real moments on protactinium and neptunium, and their order, may be quite different, or they may vanish.", "r²SCAN puts the filled 5f levels of protactinium and neptunium too high and the empty ones too low, which can close a gap.", "r²SCAN+rVV10 can give a metal moments that are too large, or that the real one lacks, and can choose the wrong order."], "caution": "The crystal's structure or ground state is in some doubt; see the notes after the results.", "structure": {"cell": {"a": 7.064, "b": 4.052, "c": 7.711, "beta": 107.48}, "sites": [["K", "1a", 0, 0, 0], ["K", "1e", 0.5, 0.5, 0], ["Pa", "1f", 0, 0.5, 0.5], ["Np", "1g", 0.5, 0, 0.5], ["S", "2m", 0.2328, 0, 0.71], ["S", "2n", 0.2556, 0.5, 0.2881]], "relaxed_in": "r²SCAN+rVV10", "starting_structure": "a calculated one from the Alexandria database"}, "values": {"is_altermagnet": false, "largest_spin_moment_within_a_sphere_μB": 3.73}, "ground_state": {"method": "r²SCAN+rVV10", "program": "dft", "energy_above_hull_meV_per_atom": 33, "magnetic_order": "antiferromagnetic", "kind_of_order_is_decided_in_this_method": false}, "notes_on_the_results": {"notes": ["In the calculated order, spins are parallel out to 7.06 Å, and opposed in half of the Np–Np pairs at 7.71 Å and in half of the Pa–Pa pairs at 7.71 Å. The real crystal's pattern can be another.", "It isn't an altermagnet, since a translation takes one spin's atoms to the other's, which makes the two spins' bands the same at every k-point. None of the orders that were searched is one.", "The remaining notes are on the crystal's structure and ground state.", "The magnetic order is undecided, since the lowest states are too close to rank with confidence.", "Spin–orbit coupling takes the ground state's density of states at the Fermi level from 0.22 to 0.37 per eV per atom."]}}